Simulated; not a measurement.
{"formula": "CsRb2CdCl5", "space_group": "I4/mcm", "property": "Bader charges", "method": {"name": "r²SCAN+rVV10, with Bader's analysis of the density", "program": "our DFT code", "known_error": "In our tests on over 100 crystals, our DFT code's and VASP's mean charges of an element differed by 0.01 e in the median, and by about 0.3 e at most, in perchlorates, where our DFT code's match a calculation with all the electrons."}, "notes": ["Sites are numbered by element in the order of the structure's list, and are given only where an element's atoms differ by 0.05 e or more.", "A Bader charge is not an oxidation state: in a salt it's usually smaller, and in an alloy it also counts how the atoms share the space.", "Our own script averages the atoms' charges, and gives any maximum of the density on a bond between two like atoms of a non-metal or metalloid to those atoms.", "The remaining notes are on the crystal's structure and ground state.", "The gap of a halide in r²SCAN+rVV10 is typically 25 to 35% too narrow, by our tests."], "values": {"mean_charges_e": {"Cs": 0.87, "Rb": 0.86, "Cd": 1.13, "Cl": -0.75}, "charges_of_unlike_sites_e": {"Cl1": -0.85, "Cl2": -0.72}, "mean_basin_volumes_Å3": {"Cs": 38.0, "Rb": 26.9, "Cd": 19.5, "Cl": 34.6}}, "structure": {"cell": {"a": 8.742, "c": 14.898}, "sites": [["Cs", "4a", 0, 0, 0.25], ["Rb", "8h", 0.1569, 0.6569, 0], ["Cd", "4b", 0, 0.5, 0.25], ["Cl", "4c", 0, 0, 0], ["Cl", "16l", 0.1534, 0.6534, 0.3546]], "relaxed_in": "r²SCAN+rVV10", "starting_structure": "a calculated one from the Alexandria database"}, "ground_state": {"method": "r²SCAN+rVV10", "program": "our DFT code", "energy_above_hull_meV_per_atom": 28, "magnetic_order": "none"}, "run_times": {"this_property": ["Our DFT code, r²SCAN+rVV10 single point with Bader charges (18 atoms, 75 k-points): 50 s on 4 vCPUs (Intel Xeon)."]}}